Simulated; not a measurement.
{"formula": "Hf2MoB6", "space_group": "P6/mmm", "property": "optical response and colour of a metal", "method": {"name": "r²SCAN", "program": "dft", "known_error": "In our tests on 21 metals, its reflectance near 633 nm missed the measured one by 4 percentage points in the median, but by 19 to 28 in copper, TiN and AuAl₂, and in an earlier test by 38 in VN."}, "notes": ["The spectrum is that of independent particles, without local fields or spin–orbit coupling. The free electrons' damping isn't calculated, but taken as 0.1 eV. The transitions between bands are smeared by 0.1 eV, and their lifetimes, which would smooth peaks and dips, are left out.", "A reflectance is a flat surface's at normal incidence, and the colour is that of its mirror reflection in daylight. They and ε are means over polarisations. The film is free-standing and has that mean ε, and the sunlight is AM1.5G. The sphere is far smaller than the wavelength, and a value for a range is a mean over photon energy.", "These are the figures of the magnetic order that is given, and can change much with that order. The plasma energy and colour can be far off if the moments are false.", "The lowest plasmon is taken as the first energy at which ε₁ rises through zero with an ε₂ under 2, or under 5 if that zero is sharp. The strongest peak of energy loss can lie far higher. Over 8 eV ε₁ often grazes zero, so the plasmon can be many eV wide, and another zero could have counted. Its energy hasn't been tested against measurement.", "The remaining notes are on the crystal's structure and ground state.", "r²SCAN can give a metal moments that are too large, or that the real one lacks, and can choose the wrong order."], "caution": "The crystal's structure or ground state is in some doubt; see the notes after the results.", "structure": {"cell": {"a": 5.352, "c": 3.446}, "sites": [["Hf", "2c", "1/3", "2/3", 0], ["Mo", "1a", 0, 0, 0], ["B", "6k", 0.3305, 0, 0.5]], "relaxed_in": "r²SCAN", "starting_structure": "a calculated one from the Alexandria database"}, "values": {"unscreened_plasma_energy_of_free_electrons_eV": 5.95, "least_unscreened_plasma_energy_over_polarisations_eV": 5.77, "polarisation_of_plasmon_and_onset": "none, as they are those of the mean ε", "lowest_plasmon_eV": 22.3, "interband_onset_eV": null, "reflectance_percent": {"450 nm": 44, "550 nm": 44, "633 nm": 52, "650 nm": 54}, "permittivity_at_633_nm": {"ε1": -2.4, "ε2": 14}, "interband_ε2": {"0.5 eV": 58, "0.75 eV": 36, "1 eV": 27, "1.25 eV": 20, "1.5 eV": 15, "2 eV": 13, "3 eV": 13, "5 eV": 12}, "plasmonic_quality_−ε1/ε2_at_633_nm": 0.17, "colour_CIELAB": {"L*": 74, "a*": 4, "b*": 2, "C*": 4}, "sunlight_absorbed_by_an_opaque_piece_percent": 39, "daylight_through_a_10_nm_film_percent": 32, "width_of_hyperbolic_range_eV": 0.0, "absorption_of_a_small_sphere_in_water_um2_per_um3": {"400 to 700 nm": 17, "700 to 1350 nm": 5.8}, "mean_interband_ε2_from_800_to_2500_nm": 28}, "ground_state": {"method": "r²SCAN", "program": "dft", "energy_above_hull_meV_per_atom": 71, "magnetic_order": "ferromagnetic", "kind_of_order_is_decided_in_this_method": false}, "notes_on_the_results": {"notes": ["The free electrons' plasma energy is 5.95 eV (6.0 across c and 5.8 along c). The mean ε₁ first rises through zero at 2.10 eV, but with an ε₂ of 13 that is too damped to count as a plasmon. The lowest zero that is sharp, or has little loss, is the plasmon at 22.30 eV.", "Up to 8 eV, the mean ε₂ of the transitions between bands has a local peak of 12 at 4.9 eV. It is already over 1 at 0.3 eV, the lowest energy that is looked at, so no onset is given. A clear window, in which it stays under 1 just above the plasmon, is looked for only where the plasmon lies under 5 eV.", "At 633 nm, depending on the polarisation, it reflects 51% across c and 54% along c, a contrast of 3 points.", "The absorption of a small sphere of it in water has no strong, clear peak between 0.5 and 5 eV, but rises to 39 μm² per μm³ by 5 eV. The sphere's plasmon needs ε₁ near −3.5 and a small ε₂.", "From 5.33 eV to 7.51 eV, ε₁ is negative for one polarisation and positive for another, and that is the widest of several such stretches. But to count as hyperbolic it has to be larger in size than ε₂ in both, and no such range is 0.05 eV wide. Within that stretch it comes nearest at 6.16 eV, where ε is 2.0 + 8.5i across c and −3.9 + 8.0i along c.", "The remaining notes are on the crystal's structure and ground state.", "The magnetic order is undecided, since the lowest states are too close to rank with confidence."]}, "run_times": {"this_property": ["r²SCAN single point with independent-particle optics (9 atoms, 1,400 k-points, 90 bands, k·p interpolation between the k-points, spin-polarised): 91 s on 4 vCPUs (AMD EPYC)."]}}